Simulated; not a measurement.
{"formula": "C26H26N2S4", "space_group": "P1", "property": "band gap", "method": {"name": "HSE06, without phonons or spin–orbit coupling, but for the values that name the coupling", "program": "dft", "known_error": ""}, "notes": ["Coordinates of k are in the reciprocal axes of the conventional cell."], "values": {"band_gap_eV": 2.12, "gap_type": "direct", "valence_top_at": "zone-boundary point k = (0, 0, 0.5)", "conduction_bottom_at": "zone-boundary point k = (0, 0, 0.5)", "least_direct_gap_eV": 2.12, "band_gap_with_spin_orbit_eV": 2.12}, "structure": {"cell": {"a": 5.881, "b": 6.525, "c": 15.537, "alpha": 88.49, "beta": 82.75, "gamma": 77.51}, "sites": [["C", "1a", 0, 0, 0], ["C", "1a", 0.0045, 0.7056, 0.2767], ["C", "1a", 0.0383, 0.4547, 0.1305], ["C", "1a", 0.2032, 0.6773, 0.2152], ["C", "1a", 0.2166, 0.6458, 0.7403], ["C", "1a", 0.2168, 0.9613, 0.4585], ["C", "1a", 0.2202, 0.5522, 0.1428], ["C", "1a", 0.2649, 0.4424, 0.7191], ["C", "1a", 0.2906, 0.5985, 0.4197], ["C", "1a", 0.3782, 0.6898, 0.8005], ["C", "1a", 0.4088, 0.8358, 0.5044], ["C", "1a", 0.4512, 0.6332, 0.4824], ["C", "1a", 0.4621, 0.324, 0.7648], ["C", "1a", 0.5488, 0.2207, 0.9822], ["C", "1a", 0.5867, 0.078, 0.0496], ["C", "1a", 0.7027, 0.4443, 0.8631], ["C", "1a", 0.7268, 0.635, 0.9134], ["C", "1a", 0.7366, 0.2592, 0.9246], ["C", "1a", 0.7469, 0.6561, 0.5866], ["C", "1a", 0.8128, 0.9694, 0.0596], ["C", "1a", 0.8219, 0.6098, 0.2635], ["C", "1a", 0.8382, 0.4851, 0.1907], ["C", "1a", 0.9017, 0.0744, 0.3279], ["C", "1a", 0.9263, 0.6156, 0.6355], ["C", "1a", 0.9619, 0.1443, 0.933], ["C", "1a", 0.9818, 0.8461, 0.3546], ["H", "1a", 0.0505, 0.3559, 0.0744], ["H", "1a", 0.0516, 1.0014, 0.5031], ["H", "1a", 0.1089, 0.1744, 0.8884], ["H", "1a", 0.1764, 0.913, 0.0067], ["H", "1a", 0.1468, 0.5292, 0.4524], ["H", "1a", 0.2554, 0.1083, 0.4312], ["H", "1a", 0.2893, 0.7919, 0.8548], ["H", "1a", 0.3451, 0.7528, 0.2253], ["H", "1a", 0.3763, 0.5301, 0.0958], ["H", "1a", 0.3773, 0.4951, 0.3653], ["H", "1a", 0.3739, 0.3088, 0.9743], ["H", "1a", 0.4302, 0.1771, 0.7949], ["H", "1a", 0.4393, 0.0534, 0.0953], ["H", "1a", 0.512, 0.7659, 0.7646], ["H", "1a", 0.5883, 0.669, 0.9682], ["H", "1a", 0.6261, 0.2826, 0.7196], ["H", "1a", 0.7212, 0.7752, 0.8732], ["H", "1a", 0.6661, 0.6347, 0.3108], ["H", "1a", 0.6963, 0.4091, 0.1814], ["H", "1a", 0.7402, 0.0926, 0.298], ["H", "1a", 0.8457, 0.4145, 0.8088], ["H", "1a", 0.8947, 0.6005, 0.9395], ["H", "1a", 0.8429, 0.8597, 0.1125], ["H", "1a", 0.8458, 0.8054, 0.4038], ["H", "1a", 0.8678, 0.1814, 0.3832], ["H", "1a", 1.0346, 0.1206, 0.2803], ["N", "1a", 0.2063, 0.8144, 0.3892], ["N", "1a", 0.4749, 0.4772, 0.8311], ["S", "1a", 0.1048, 0.3623, 0.6446], ["S", "1a", 0.5751, 0.9123, 0.5772], ["S", "1a", 0.6718, 0.4593, 0.5271], ["S", "1a", 0.9964, 0.8161, 0.6945]], "relaxed_in": "r²SCAN+rVV10", "starting_structure": "a measured one from the Crystallography Open Database"}, "ground_state": {"method": "r²SCAN+rVV10", "program": "dft", "energy_above_hull_meV_per_atom": 204, "band_gap_eV": 1.32, "magnetic_order": "none"}, "notes_on_the_results": {"notes": ["Spin–orbit coupling doesn't change the gap in r²SCAN on this structure, and so is taken not to change HSE06's."]}, "run_times": {"this_property": ["HSE06 single point with band energies (58 atoms, 24 k-points, bands at 3 k-points): 63 s on 32 vCPUs (Intel Xeon).", "r²SCAN single point, 2 runs (58 atoms): 15 s (24 k-points) and 54 s (72 k-points) on 16 vCPUs (Intel Xeon).", "r²SCAN single point with band energies, 2 runs (58 atoms, 24 k-points): 27 s (bands at 14 k-points) and 59 s (bands at 52 k-points) on 16 vCPUs (Intel Xeon).", "r²SCAN+SOC single point with band energies (58 atoms, 24 k-points, with a search for the band edges over many further k-points): 3.9 min on 16 vCPUs (Intel Xeon).", "Together these used 2.3 vCPU-hours.", "Of these, the runs added for a study of the band edges with spin–orbit coupling (methods run: r²SCAN, r²SCAN+SOC) used 1.7 vCPU-hours.", "A calculation may also rest on runs that weren't added for it."]}}